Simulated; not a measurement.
{"material": "amorphous SiO₂/largely crystalline HfO₂ with an oxide layer of 50% Dy and 50% Ti", "family": "dipole layers between amorphous silica and largely crystalline hafnia", "design": {"dopant": "Dy", "codopant": "Ti", "share": 50}, "added_cations_1e14_per_cm2": {"Dy": 3.63, "Ti": 3.63}, "method": "Learned potentials made this structure. NEP89 quenched the two films, and PET-MAD relaxed them, and then, with every mass set to 25 u, melted the middle of the stack at 5000 K, held it at 3200 K for 4.5 ps, cooled it to 1400 K in 9 ps and then to 100 K, and relaxed it. r²SCAN in our DFT code at 500 eV (PAW, Γ point, dipole correction) then relaxed it for up to 12 steps, towards 0.12 eV/Å. Atoms tagged 0 stayed where the potentials put them, and those tagged 2 moved as one body. The undoped stacks' and crystalline oxides' values were calculated beforehand in our DFT code, with the same PAW files. A threshold shift is the vacuum step of a blank, which is the same stack with a layer of HfO₂, less this stack's. The learned potential is poor for open 4f shells, so it melted Y in place of Dy, and only the DFT relaxation tells the two apart. There Dy is trivalent, with its 4f electrons held in the core, so their levels are left out of the gap.", "check_against_measurements": "This method missed its check: for six elements, differences between mean shifts were 0.32 V off, where 0.25 was allowed and predicting no change gives 0.44. That supports a large change's direction, and not its size. The other quantities are unchecked. Measured with Dy alone, in other stacks: about −0.25 V from a 1 nm cap, of which an unknown share reached the interface (Van Elshocht et al., Journal of Vacuum Science and Technology B 27, 209, 2009). Measured with Ti alone, in other stacks: about +0.25 V for 1 nm of its oxide (Maeng et al., Applied Physics Letters 96, 082905, 2010).", "limits": "There is no silicon channel, gate metal or fixed charge, and the layer was put at the interface by hand. The potentials have no explicit long-range electrostatics. PET-MAD's energies favour large dipoles more than r²SCAN's do, so it probably exaggerates differences between layers. The slab's free faces can set its gap. The melt's height is fixed by an assumed volume for each oxide, which the added thickness mostly repeats.", "note": "This is one small glass. Its step scatters from glass to glass by 0.6 to 1.2 V, depending on the layer, so only the mean of many is a prediction. A state's shares are as our DFT code divides it among the atoms, and another division would give other shares.", "caution": "Some of these results are doubtful; see the notes after them.", "zero_of_the_shifts": "The blank only adds HfO₂ to HfO₂, which should shift nothing, yet its vacuum step lies 0.26 ± 0.05 V from that of the stack with no layer, for an unknown cause. So the zero of these shifts is unsure by about that much, and those from the blank were mostly more negative than the measured ones. This layer's mean shift is negative from the blank and positive from the stack with no layer, so the calculation doesn't show which way it moves a threshold.", "threshold_shift_of_all_cells_V": {"mean": -0.219, "standard_error": 0.068, "cells": 127, "mean_from_the_stack_with_no_layer": 0.053}, "r2SCAN": {"vacuum_step_hafnia_less_silica_eV": -2.217, "slab_gap_eV": 2.73, "highest_filled_state_shares": {"O": 0.95, "Si": 0.03, "Hf": 0.0, "Dy": 0.02, "Ti": 0.0}, "lowest_empty_state_shares": {"O": 0.2, "Si": 0.0, "Hf": 0.02, "Dy": 0.01, "Ti": 0.76}, "threshold_shift_V": 0.592, "largest_force_left_eV_per_angstrom": 0.947, "dopants": {"Dy": {"effective_coordination_number": 5.83, "oxygen_bond_angstrom": 2.284, "share_of_its_oxygens_on_Si": 0.25, "share_of_its_oxygens_on_Hf": 0.6}, "Ti": {"effective_coordination_number": 4.15, "oxygen_bond_angstrom": 1.866, "share_of_its_oxygens_on_Si": 0.33, "share_of_its_oxygens_on_Hf": 0.53}}, "Si_O_Si_bridges": 43, "oxygens_on_one_Si": 10, "O_O_bonds": 0}, "structure_from_the_learned_potentials": {"cell_angstrom": [10.5, 10.5, 29.0], "elements": "O Si O O O O O O O O O O O Si Si Si O O Si Si O O O O Si Si O Si Si O Si O Si O O O O Si O Si Si O O O Si O O O O O Si O O O O O O O Si O Si O Si O O Si Si Si Si O O O O Hf O O O Hf O O O Hf O O Hf O O Hf Hf O O Hf O O O O Hf O O O O Hf Hf O Hf O Hf Hf O Hf O O O Hf O O Hf O O Hf O O O Hf Hf O Hf O O O O Hf Hf O O Hf O O O O O Hf O O O Dy Dy O O O O O Ti O Ti O O O Ti O Dy O O O Dy Ti", "tags": "1001100011101111001100100000111001101100011111010110100111100001110011001211212221112211222111111221212222212112122211212211211122122112211122211111111111111111111111", "positions_angstrom": [[9.383, 8.226, 13.674], [8.002, 7.991, 6.104], [7.133, 3.147, 7.474], [7.832, 6.582, 9.571], [2.509, 5.739, 11.229], [8.863, 3.274, 5.567], [6.727, 7.056, 5.717], [1.797, 2.548, 8.554], [1.292, 7.384, 12.975], [4.6, 6.05, 13.032], [3.293, 7.913, 9.924], [3.029, 1.208, 6.64], [8.674, 0.354, 11.327], [7.802, 0.419, 12.699], [10.151, 3.653, 11.821], [4.489, 7.337, 14.047], [7.755, 9.486, 5.442], [6.931, 1.698, 5.218], [6.029, 5.248, 12.931], [5.04, 9.889, 12.403], [6.109, 5.636, 7.85], [7.339, 0.576, 7.578], [0.259, 3.03, 10.475], [2.779, 5.827, 8.455], [5.842, 5.8, 6.263], [6.678, 1.872, 8.345], [9.803, 2.257, 8.022], [6.895, 0.259, 6.019], [4.511, 8.907, 9.52], [1.815, 5.041, 13.984], [1.498, 5.842, 12.539], [10.271, 7.116, 8.235], [10.006, 3.238, 6.704], [0.405, 9.609, 11.968], [6.049, 4.116, 11.728], [5.298, 10.439, 6.022], [7.197, 6.399, 12.866], [7.127, 2.955, 11.356], [10.113, 4.796, 7.15], [2.876, 5.554, 6.856], [8.895, 7.682, 8.893], [6.966, 2.264, 9.893], [8.559, 3.623, 11.61], [6.674, 9.718, 12.779], [0.408, 8.709, 13.319], [0.202, 2.839, 13.112], [8.03, 8.326, 7.688], [4.966, 5.897, 10.089], [1.516, 6.285, 6.27], [4.404, 0.725, 12.919], [9.955, 10.049, 10.744], [4.183, 9.732, 8.187], [6.908, 1.811, 12.506], [0.881, 2.665, 6.055], [4.234, 6.1, 6.132], [9.372, 8.753, 9.982], [8.722, 0.479, 13.978], [4.897, 9.819, 10.781], [3.356, 6.284, 9.941], [3.01, 3.944, 6.662], [10.464, 6.344, 6.811], [6.355, 4.455, 5.447], [4.367, 0.51, 7.225], [0.111, 5.195, 11.993], [0.277, 0.516, 9.722], [6.221, 6.508, 9.203], [2.219, 2.569, 6.974], [7.271, 3.165, 5.862], [0.397, 2.055, 9.222], [5.807, 8.057, 9.074], [9.401, 7.14, 5.805], [5.075, 1.674, 8.127], [7.755, 8.827, 16.143], [9.232, 10.032, 23.354], [7.642, 9.987, 19.296], [3.851, 9.872, 19.764], [5.732, 8.568, 21.961], [9.038, 6.131, 19.617], [2.232, 0.791, 21.774], [2.233, 3.317, 21.963], [7.483, 0.826, 23.73], [7.316, 8.323, 17.988], [0.587, 4.186, 16.176], [8.102, 3.837, 16.578], [7.481, 7.45, 22.251], [3.98, 6.076, 23.722], [3.746, 4.716, 16.5], [2.188, 5.804, 16.018], [2.232, 10.034, 23.356], [3.983, 8.884, 23.782], [9.23, 0.786, 21.771], [5.766, 0.511, 19.579], [7.608, 1.885, 20.181], [1.13, 9.563, 14.53], [10.351, 9.756, 16.91], [7.306, 7.248, 20.119], [7.575, 3.238, 18.553], [3.982, 0.826, 23.726], [2.232, 8.567, 21.964], [0.576, 9.854, 19.583], [5.733, 6.043, 21.769], [2.406, 5.762, 19.696], [3.982, 2.201, 22.255], [9.232, 3.312, 21.966], [5.732, 4.785, 23.351], [7.479, 3.636, 23.781], [3.981, 7.452, 22.253], [0.485, 2.858, 17.869], [7.481, 8.884, 23.778], [3.994, 8.439, 18.359], [3.938, 1.868, 20.1], [0.483, 3.633, 23.781], [7.522, 4.685, 20.002], [5.733, 10.035, 23.354], [9.234, 8.563, 21.963], [0.479, 6.074, 23.731], [9.326, 0.517, 19.706], [3.992, 7.236, 20.09], [9.236, 6.036, 21.77], [2.237, 0.61, 19.666], [2.226, 6.04, 21.772], [3.983, 3.635, 23.78], [1.857, 4.185, 18.629], [0.63, 8.198, 18.104], [0.482, 7.446, 22.256], [3.288, 7.189, 15.128], [5.781, 5.79, 19.657], [2.165, 1.625, 17.915], [0.483, 8.883, 23.782], [7.482, 6.077, 23.722], [6.046, 4.342, 14.29], [2.232, 4.784, 23.354], [7.481, 2.199, 22.256], [0.569, 6.843, 19.958], [4.093, 4.684, 19.897], [0.482, 2.198, 22.255], [5.732, 3.318, 21.96], [9.254, 8.028, 18.713], [5.912, 4.393, 18.114], [0.477, 1.955, 20.021], [5.735, 0.792, 21.774], [9.232, 4.783, 23.354], [0.48, 0.824, 23.726], [2.355, 9.435, 17.426], [0.467, 1.682, 15.924], [5.063, 2.255, 14.185], [6.139, 5.417, 16.211], [8.37, 6.103, 15.201], [4.322, 8.625, 13.117], [9.668, 4.439, 18.531], [9.151, 1.722, 18.046], [5.941, 1.92, 18.258], [1.245, 10.456, 16.114], [2.801, 2.45, 14.711], [7.798, 7.518, 14.258], [5.602, 9.598, 18.012], [5.877, 7.333, 14.929], [5.546, 7.052, 17.962], [1.194, 3.042, 14.64], [7.994, 6.228, 17.697], [8.144, 0.567, 15.98], [2.489, 6.928, 17.992], [6.299, 1.359, 15.539], [0.287, 6.675, 16.739], [3.984, 3.209, 18.232], [9.27, 5.287, 16.614]]}, "structure_after_r2SCAN": {"cell_angstrom": [10.5, 10.5, 29.0], "elements": "O Si O O O O O O O O O O O Si Si Si O O Si Si O O O O Si Si O Si Si O Si O Si O O O O Si O Si Si O O O Si O O O O O Si O O O O O O O Si O Si O Si O O Si Si Si Si O O O O Hf O O O Hf O O O Hf O O Hf O O Hf Hf O O Hf O O O O Hf O O O O Hf Hf O Hf O Hf Hf O Hf O O O Hf O O Hf O O Hf O O O Hf Hf O Hf O O O O Hf Hf O O Hf O O O O O Hf O O O Dy Dy O O O O O Ti O Ti O O O Ti O Dy O O O Dy Ti", "tags": "1001100011101111001100100000111001101100011111010110100111100001110011001211212221112211222111111221212222212112122211212211211122122112211122211111111111111111111111", "positions_angstrom": [[9.516, 8.189, 13.492], [8.002, 7.991, 6.104], [7.133, 3.147, 7.474], [7.839, 6.592, 9.573], [2.55, 5.626, 11.148], [8.863, 3.274, 5.567], [6.727, 7.056, 5.717], [1.797, 2.548, 8.554], [1.448, 7.289, 12.888], [4.703, 5.913, 12.948], [3.298, 7.897, 9.925], [3.029, 1.208, 6.64], [8.821, 0.322, 11.572], [7.782, 0.444, 12.797], [10.078, 3.695, 11.73], [4.653, 7.162, 14.003], [7.755, 9.486, 5.442], [6.931, 1.698, 5.218], [6.158, 5.194, 12.715], [5.085, 9.786, 12.403], [6.109, 5.636, 7.85], [7.339, 0.576, 7.578], [0.254, 3.113, 10.409], [2.779, 5.827, 8.455], [5.842, 5.8, 6.263], [6.678, 1.872, 8.345], [9.803, 2.257, 8.022], [6.895, 0.259, 6.019], [4.514, 8.881, 9.498], [1.962, 4.909, 13.827], [1.577, 5.746, 12.458], [10.271, 7.116, 8.235], [10.006, 3.238, 6.704], [0.582, 9.532, 11.868], [5.99, 4.056, 11.521], [5.298, 10.439, 6.022], [7.297, 6.356, 12.653], [7.124, 2.925, 11.28], [10.113, 4.796, 7.15], [2.876, 5.554, 6.856], [8.895, 7.682, 8.893], [7.045, 2.139, 9.878], [8.494, 3.716, 11.49], [6.709, 9.686, 12.811], [0.57, 8.606, 13.197], [-0.06, 2.758, 12.997], [8.03, 8.326, 7.688], [4.993, 5.926, 10.083], [1.516, 6.285, 6.27], [4.436, 0.627, 12.907], [10.002, 10.04, 10.776], [4.183, 9.732, 8.187], [6.887, 1.802, 12.438], [0.881, 2.665, 6.055], [4.234, 6.1, 6.132], [9.344, 8.802, 9.969], [8.36, 0.624, 14.253], [4.954, 9.732, 10.787], [3.384, 6.269, 9.913], [3.01, 3.944, 6.662], [10.464, 6.344, 6.811], [6.355, 4.455, 5.447], [4.367, 0.51, 7.225], [0.122, 5.19, 11.996], [0.26, 0.56, 9.765], [6.238, 6.518, 9.184], [2.219, 2.569, 6.974], [7.271, 3.165, 5.862], [0.394, 2.077, 9.214], [5.803, 8.053, 8.999], [9.401, 7.14, 5.805], [5.075, 1.674, 8.127], [8.0, 8.399, 15.868], [9.692, 9.516, 23.009], [8.041, 9.532, 18.996], [4.378, 9.338, 19.504], [6.192, 8.052, 21.616], [9.485, 5.672, 19.31], [2.692, 0.275, 21.429], [2.693, 2.8, 21.618], [7.943, 0.309, 23.385], [7.769, 7.867, 17.745], [0.797, 3.854, 15.918], [8.49, 3.514, 16.247], [7.941, 6.934, 21.906], [4.44, 5.56, 23.377], [4.216, 4.292, 16.019], [2.524, 5.348, 15.805], [2.692, 9.517, 23.011], [4.443, 8.368, 23.437], [9.69, 0.27, 21.426], [6.212, 0.098, 19.29], [7.988, 1.413, 19.867], [1.316, 9.372, 14.442], [10.747, 9.497, 17.008], [7.731, 6.77, 19.801], [8.113, 2.824, 18.269], [4.442, 0.31, 23.381], [2.692, 8.05, 21.618], [1.063, 9.347, 19.471], [6.193, 5.526, 21.424], [2.89, 5.237, 19.358], [4.442, 1.685, 21.91], [9.692, 2.795, 21.621], [6.192, 4.269, 23.006], [7.939, 3.12, 23.436], [4.441, 6.936, 21.908], [0.886, 2.448, 17.616], [7.941, 8.368, 23.432], [4.428, 7.971, 18.071], [4.458, 1.334, 19.645], [0.943, 3.117, 23.436], [7.957, 4.23, 19.718], [6.193, 9.518, 23.009], [9.694, 8.047, 21.618], [0.939, 5.558, 23.386], [9.817, -0.014, 19.314], [4.441, 6.71, 19.768], [9.696, 5.519, 21.425], [2.719, 0.063, 19.284], [2.686, 5.524, 21.427], [4.443, 3.119, 23.435], [2.344, 3.815, 18.057], [1.077, 7.749, 17.93], [0.942, 6.93, 21.911], [3.495, 6.944, 15.116], [6.198, 5.268, 19.336], [2.536, 1.133, 17.526], [0.943, 8.366, 23.437], [7.942, 5.561, 23.377], [6.348, 4.209, 13.998], [2.692, 4.268, 23.009], [7.941, 1.682, 21.911], [1.021, 6.352, 19.651], [4.526, 4.143, 19.496], [0.942, 1.682, 21.91], [6.192, 2.802, 21.615], [9.684, 7.621, 18.492], [6.374, 3.894, 17.782], [0.985, 1.47, 19.671], [6.195, 0.276, 21.429], [9.692, 4.267, 23.009], [0.94, 0.307, 23.381], [2.758, 9.072, 17.387], [0.762, 1.353, 15.762], [4.9, 2.426, 13.871], [6.534, 5.08, 15.952], [8.672, 5.838, 14.898], [4.44, 8.506, 13.162], [10.075, 3.982, 18.283], [9.599, 1.362, 17.85], [6.606, 1.356, 17.795], [1.538, 10.18, 16.053], [2.735, 2.375, 14.201], [8.017, 7.344, 14.12], [5.998, 9.231, 17.593], [6.072, 7.11, 14.822], [5.994, 6.623, 17.704], [1.073, 2.682, 14.428], [8.421, 5.829, 17.424], [7.137, 0.125, 15.919], [2.927, 6.486, 17.732], [5.453, 1.437, 15.586], [0.662, 6.304, 16.521], [4.512, 2.629, 17.593], [9.616, 4.952, 16.226]]}, "notes_on_the_results": {"known_limit": "Where our DFT code holds a lanthanide's 4f shell in the core, it uses pslibrary's PAW files with an added f projector. That projector was set by agreement with VASP, so a repeat in VASP isn't wholly independent. "}, "run_times": ["melt and quench of 2 cells with the learned potential PET-MAD, 64 runs (166 atoms): 2,446 to 5,198 s each on 4 vCPUs (AMD EPYC, Intel Xeon).", "r²SCAN relaxation in our DFT code, 127 runs (166 atoms): 114 to 1,018 s each on 16 vCPUs (AMD EPYC, Intel Xeon).", "HSE06 single point in our DFT code, 4 runs (166 atoms): 541 to 1,932 s each on 16 vCPUs (AMD EPYC, Intel Xeon)."]}